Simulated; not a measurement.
{"material": "amorphous SiO₂/largely crystalline HfO₂ with an oxide layer of 50% Mg and 50% Rb", "family": "dipole layers between amorphous silica and largely crystalline hafnia", "design": {"dopant": "Rb", "codopant": "Mg", "share": 50}, "added_cations_1e14_per_cm2": {"Mg": 3.63, "Rb": 3.63}, "method": "Learned potentials made this structure. NEP89 quenched the two films, and PET-MAD relaxed them, and then, with every mass set to 25 u, melted the middle of the stack at 5000 K, held it at 3200 K for 4.5 ps, cooled it to 1400 K in 9 ps and then to 100 K, and relaxed it. r²SCAN at 500 eV (PAW, Γ point, dipole correction) then relaxed it for up to 12 steps, towards 0.12 eV/Å. Atoms tagged 0 stayed where the potentials put them, and those tagged 2 moved as one body. The undoped stacks' and crystalline oxides' values were calculated beforehand in the DFT code, with the same PAW files. A threshold shift is the vacuum step of a blank, which is the same stack with a layer of HfO₂, less this stack's.", "check_against_measurements": "This method missed its check: for six elements, differences between mean shifts were 0.32 V off, where 0.25 was allowed and predicting no change gives 0.44. That supports a large change's direction, and not its size. The other quantities are unchecked. No measured shift was compared for Rb.", "limits": "There is no silicon channel, gate metal or fixed charge, and the layer was put at the interface by hand. The potentials have no explicit long-range electrostatics. PET-MAD's energies favour large dipoles more than r²SCAN's do, so it probably exaggerates differences between layers. The slab's free faces can set its gap. The melt's height is fixed by an assumed volume for each oxide, which the added thickness mostly repeats.", "note": "This is one small glass. Its step scatters from glass to glass by 0.6 to 1.2 V, depending on the layer, so only the mean of many is a prediction. A state's shares are as the DFT code divides it among the atoms, and another division would give other shares.", "zero_of_the_shifts": "The blank only adds HfO₂ to HfO₂, which should shift nothing, yet its vacuum step lies 0.26 ± 0.05 V from that of the stack with no layer, for an unknown cause. So the zero of these shifts is unsure by about that much, and those from the blank were mostly more negative than the measured ones.", "threshold_shift_of_all_cells_V": {"mean": -1.329, "standard_error": 0.092, "cells": 126, "mean_from_the_stack_with_no_layer": -1.071}, "r2SCAN": {"vacuum_step_hafnia_less_silica_eV": 0.268, "slab_gap_eV": 3.291, "highest_filled_state_shares": {"O": 0.95, "Si": 0.0, "Hf": 0.04, "Rb": 0.0, "Mg": 0.0}, "lowest_empty_state_shares": {"O": 0.57, "Si": 0.35, "Hf": 0.0, "Rb": 0.07, "Mg": 0.0}, "threshold_shift_V": -1.634, "largest_force_left_eV_per_angstrom": 0.092, "dopants": {"Mg": {"effective_coordination_number": 4.39, "oxygen_bond_angstrom": 2.036, "share_of_its_oxygens_on_Si": 0.27, "share_of_its_oxygens_on_Hf": 0.73}, "Rb": {"effective_coordination_number": 6.67, "oxygen_bond_angstrom": 3.036, "share_of_its_oxygens_on_Si": 0.64, "share_of_its_oxygens_on_Hf": 0.46}}, "Si_O_Si_bridges": 44, "oxygens_on_one_Si": 8, "O_O_bonds": 0}, "structure_from_the_learned_potentials": {"cell_angstrom": [10.5, 10.5, 29.0], "elements": "O O O O O Si Si O Si Si Si Si O O O O O O Si O O O Si O Si Si O Si Si O O O O O O Si O O O O Si O O O O Si Si Si O O O Si Si Si O O O O O O O Si O O O Si O O Si Si O O Hf O O O Hf Hf O O O O Hf O O Hf O O Hf O Hf O O O Hf O O O O O Hf Hf O O O O O O O Hf O O O O O O O Hf Hf Hf Hf O O O O O Hf O O Hf Hf O O Hf Hf O O Hf Hf O Hf Hf O O O Rb O O O O Mg Mg Rb Mg Rb Rb Mg O", "tags": "00011101110100101100001110110011101000110001010010101100001001111000111112211211212111211122221112222112222221121112112221112222221211211211122111111111111111", "positions_angstrom": [[0.65, 7.372, 8.8], [7.923, 1.244, 9.029], [8.606, 9.774, 6.016], [4.313, 0.07, 14.982], [3.631, 8.256, 14.032], [7.574, 6.502, 10.245], [7.054, 9.508, 6.458], [6.086, 6.044, 10.701], [8.442, 2.745, 9.365], [5.091, 5.256, 11.736], [3.577, 5.791, 7.391], [8.517, 9.231, 11.676], [9.646, 9.429, 8.323], [1.666, 3.479, 5.464], [7.81, 8.0, 10.833], [0.365, 2.667, 7.562], [10.17, 5.888, 12.971], [2.038, 3.028, 9.848], [6.63, 6.561, 7.194], [2.725, 1.775, 7.085], [2.504, 6.864, 6.791], [7.392, 6.573, 8.638], [4.76, 9.422, 13.909], [0.894, 1.494, 11.799], [7.106, 3.097, 12.14], [6.426, 0.661, 8.766], [5.5, 0.404, 10.064], [10.373, 6.053, 11.382], [10.016, 9.482, 6.755], [9.395, 3.806, 5.691], [9.954, 2.521, 9.897], [8.935, 5.675, 10.633], [8.971, 8.954, 13.187], [0.58, 0.2, 6.572], [5.948, 1.916, 12.239], [1.262, 1.297, 7.575], [8.175, 3.65, 8.004], [7.003, 2.709, 5.764], [7.452, 3.303, 10.534], [3.9, 4.455, 10.962], [0.353, 3.848, 6.415], [1.536, 0.612, 9.004], [5.041, 6.431, 7.482], [4.771, 9.986, 12.349], [3.737, 4.37, 6.645], [3.587, 6.59, 14.058], [5.783, 1.675, 6.074], [3.136, 2.977, 6.08], [8.393, 2.929, 13.014], [4.432, 2.27, 5.347], [5.533, 1.077, 17.826], [7.929, 3.869, 6.417], [2.49, 4.544, 10.144], [0.933, 1.866, 10.26], [6.676, 9.743, 8.031], [6.801, 7.912, 6.289], [5.627, 1.62, 7.708], [6.175, 0.134, 5.632], [4.291, 6.38, 12.553], [0.434, 5.36, 7.032], [0.163, 8.031, 6.338], [10.268, 8.579, 9.639], [9.718, 9.765, 10.676], [6.121, 4.359, 12.602], [7.396, 10.38, 11.765], [0.928, 6.899, 7.245], [2.892, 5.455, 8.822], [7.207, 5.324, 6.307], [5.899, 0.438, 11.652], [0.578, 5.425, 14.3], [1.212, 5.262, 10.874], [4.354, 5.806, 15.159], [10.388, 0.748, 16.784], [1.628, 0.136, 21.64], [10.372, 8.241, 23.651], [6.998, 6.597, 20.001], [8.601, 10.459, 19.583], [3.375, 1.552, 22.124], [0.792, 2.608, 17.041], [0.154, 1.398, 20.002], [6.876, 0.182, 23.595], [8.414, 3.978, 17.723], [10.373, 6.801, 22.127], [6.248, 9.031, 14.379], [5.368, 3.709, 17.871], [8.613, 5.328, 19.429], [5.124, 7.915, 21.837], [3.454, 6.467, 20.023], [1.526, 10.047, 19.665], [3.218, 1.316, 19.923], [5.124, 9.388, 23.225], [8.635, 5.387, 21.641], [3.374, 0.183, 23.597], [8.621, 7.913, 21.839], [4.999, 4.984, 19.387], [3.32, 9.208, 19.649], [1.66, 7.11, 18.033], [6.87, 8.241, 23.653], [5.124, 2.666, 21.833], [6.876, 5.431, 23.596], [5.125, 4.138, 23.224], [1.58, 5.744, 19.49], [9.998, 9.25, 16.274], [10.377, 5.432, 23.6], [3.375, 5.433, 23.598], [3.375, 8.243, 23.651], [8.636, 0.135, 21.641], [1.627, 5.385, 21.641], [10.377, 0.181, 23.598], [8.424, 9.705, 15.005], [0.266, 4.234, 18.964], [8.625, 2.664, 21.838], [2.912, 4.093, 19.118], [10.191, 9.302, 19.297], [5.013, 9.046, 17.828], [1.624, 7.914, 21.84], [5.227, 6.46, 18.063], [5.807, 10.256, 16.312], [3.373, 6.803, 22.126], [6.872, 6.802, 22.127], [1.625, 9.388, 23.226], [6.926, 9.349, 19.508], [0.633, 3.823, 14.351], [9.981, 0.876, 14.837], [5.129, 0.139, 21.64], [10.376, 2.991, 23.648], [8.625, 9.387, 23.226], [6.873, 2.992, 23.65], [1.627, 2.664, 21.837], [1.627, 4.137, 23.226], [1.558, 2.556, 18.931], [3.377, 2.992, 23.65], [6.916, 1.364, 20.002], [6.786, 7.735, 18.263], [6.874, 1.554, 22.125], [10.278, 6.502, 20.082], [8.738, 1.083, 17.924], [8.628, 4.137, 23.225], [4.961, 10.468, 19.45], [6.91, 4.076, 19.826], [6.97, 2.687, 18.357], [10.376, 1.55, 22.124], [5.126, 5.388, 21.639], [8.566, 6.73, 17.937], [1.984, 6.235, 13.995], [4.104, 8.259, 10.015], [7.358, 8.824, 16.609], [10.423, 5.899, 15.74], [0.07, 7.64, 11.025], [7.324, 0.744, 15.515], [10.179, 4.199, 16.836], [3.588, 7.684, 18.357], [3.543, 3.186, 15.673], [10.212, 2.333, 13.392], [6.997, 5.388, 15.338], [1.224, 9.536, 13.238], [10.341, 7.473, 17.155], [1.601, 0.484, 17.926]]}, "structure_after_r2SCAN": {"cell_angstrom": [10.5, 10.5, 29.0], "elements": "O O O O O Si Si O Si Si Si Si O O O O O O Si O O O Si O Si Si O Si Si O O O O O O Si O O O O Si O O O O Si Si Si O O O Si Si Si O O O O O O O Si O O O Si O O Si Si O O Hf O O O Hf Hf O O O O Hf O O Hf O O Hf O Hf O O O Hf O O O O O Hf Hf O O O O O O O Hf O O O O O O O Hf Hf Hf Hf O O O O O Hf O O Hf Hf O O Hf Hf O O Hf Hf O Hf Hf O O O Rb O O O O Mg Mg Rb Mg Rb Rb Mg O", "tags": "00011101110100101100001110110011101000110001010010101100001001111000111112211211212111211122221112222112222221121112112221112222221211211211122111111111111111", "positions_angstrom": [[0.65, 7.372, 8.8], [7.923, 1.244, 9.029], [8.606, 9.774, 6.016], [4.584, 0.062, 14.925], [3.508, 8.271, 13.96], [7.628, 6.46, 10.229], [7.054, 9.508, 6.458], [6.166, 5.943, 10.661], [8.455, 2.74, 9.361], [5.176, 5.239, 11.746], [3.577, 5.791, 7.391], [8.575, 9.188, 11.658], [9.646, 9.429, 8.323], [1.666, 3.479, 5.464], [7.859, 7.953, 10.825], [0.365, 2.667, 7.562], [10.207, 5.876, 12.933], [2.098, 3.036, 9.793], [6.63, 6.561, 7.194], [2.725, 1.775, 7.085], [2.504, 6.864, 6.791], [7.392, 6.573, 8.638], [4.752, 9.32, 13.902], [0.974, 1.55, 11.746], [7.177, 3.054, 12.134], [6.426, 0.661, 8.766], [5.535, 0.403, 10.083], [10.405, 6.043, 11.349], [10.016, 9.482, 6.755], [9.395, 3.806, 5.691], [9.977, 2.532, 9.869], [8.989, 5.635, 10.582], [9.161, 8.874, 13.107], [0.58, 0.2, 6.572], [6.033, 1.864, 12.262], [1.262, 1.297, 7.575], [8.175, 3.65, 8.004], [7.003, 2.709, 5.764], [7.458, 3.29, 10.518], [3.906, 4.514, 11.015], [0.353, 3.848, 6.415], [1.536, 0.612, 9.004], [5.041, 6.431, 7.482], [4.805, 9.932, 12.336], [3.737, 4.37, 6.645], [3.654, 6.61, 13.969], [5.783, 1.675, 6.074], [3.136, 2.977, 6.08], [8.512, 2.916, 12.93], [4.432, 2.27, 5.347], [6.3, 1.004, 17.461], [7.929, 3.869, 6.417], [2.522, 4.547, 10.149], [0.972, 1.896, 10.214], [6.676, 9.743, 8.031], [6.801, 7.912, 6.289], [5.627, 1.62, 7.708], [6.175, 0.134, 5.632], [4.566, 6.464, 12.568], [0.434, 5.36, 7.032], [0.163, 8.031, 6.338], [10.273, 8.571, 9.624], [9.746, 9.765, 10.654], [6.167, 4.297, 12.606], [7.43, 10.295, 11.766], [0.928, 6.899, 7.245], [2.892, 5.455, 8.822], [7.207, 5.324, 6.307], [5.947, 0.385, 11.679], [0.798, 5.452, 14.13], [1.215, 5.229, 10.83], [4.312, 5.876, 15.167], [11.251, 0.684, 16.54], [2.427, 0.073, 21.255], [11.171, 8.178, 23.265], [7.724, 6.513, 19.636], [9.386, 10.441, 19.203], [4.174, 1.49, 21.738], [1.629, 2.548, 16.71], [0.918, 1.305, 19.599], [7.676, 0.12, 23.21], [9.211, 3.909, 17.399], [11.172, 6.738, 21.742], [6.133, 8.665, 14.343], [6.153, 3.691, 17.454], [9.396, 5.266, 19.057], [5.923, 7.853, 21.451], [4.262, 6.403, 19.638], [2.325, 9.942, 19.299], [4.038, 1.275, 19.568], [5.924, 9.326, 22.84], [9.435, 5.324, 21.256], [4.174, 0.12, 23.211], [9.42, 7.85, 21.454], [5.798, 4.95, 19.005], [4.118, 9.145, 19.333], [2.43, 7.144, 17.764], [7.67, 8.179, 23.268], [5.923, 2.604, 21.448], [7.675, 5.369, 23.21], [5.924, 4.076, 22.839], [2.376, 5.681, 19.12], [10.864, 9.238, 15.964], [11.176, 5.369, 23.215], [4.174, 5.371, 23.213], [4.174, 8.18, 23.266], [9.435, 0.073, 21.256], [2.426, 5.323, 21.256], [11.176, 0.118, 23.213], [9.182, 9.786, 14.884], [1.069, 4.154, 18.645], [9.424, 2.602, 21.453], [3.731, 4.04, 18.742], [10.966, 9.272, 18.79], [5.771, 8.978, 17.534], [2.423, 7.851, 21.455], [6.024, 6.41, 17.655], [6.353, 10.129, 15.93], [4.172, 6.741, 21.74], [7.671, 6.74, 21.742], [2.424, 9.326, 22.841], [7.739, 9.308, 19.163], [0.712, 3.85, 14.296], [10.548, 0.908, 14.654], [5.928, 0.077, 21.255], [11.176, 2.929, 23.263], [9.424, 9.324, 22.84], [7.672, 2.93, 23.264], [2.426, 2.601, 21.451], [2.426, 4.075, 22.84], [2.386, 2.505, 18.609], [4.176, 2.929, 23.265], [7.735, 1.321, 19.61], [7.548, 7.7, 17.954], [7.673, 1.492, 21.74], [11.067, 6.451, 19.689], [9.48, 0.977, 17.46], [9.427, 4.075, 22.84], [5.735, 10.43, 19.101], [7.67, 4.009, 19.451], [7.725, 2.648, 17.97], [11.175, 1.488, 21.739], [5.925, 5.326, 21.254], [9.3, 6.73, 17.644], [2.174, 6.086, 13.508], [4.283, 8.212, 10.048], [8.051, 8.796, 16.226], [11.015, 5.998, 15.618], [0.087, 7.628, 11.0], [7.756, 0.607, 14.953], [10.917, 4.085, 16.428], [4.362, 7.617, 17.979], [4.304, 3.07, 15.409], [10.36, 2.373, 13.308], [7.149, 5.796, 15.027], [1.466, 9.601, 12.817], [11.088, 7.536, 17.01], [2.496, 0.433, 17.609]]}, "run_times": ["melt and quench of 2 cells with the learned potential PET-MAD, 64 runs (158 atoms): 4,064 to 5,571 s each on 4 vCPUs (AMD EPYC).", "r²SCAN relaxation, 126 runs (158 atoms): 115 to 1,168 s each on 16 vCPUs (AMD EPYC, Intel Xeon).", "HSE06 single point, 4 runs (158 atoms): 514 to 966 s each on 16 vCPUs (AMD EPYC, Intel Xeon)."]}